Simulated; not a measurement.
{"formula": "Ba2LuBiO6", "space_group": "R-3", "property": "band gap under pressure", "method": {"name": "r²SCAN, from cells of slightly less and more volume with the shape and atoms relaxed, at 0 K", "program": "dft", "known_error": "In our tests of r²SCAN on nine mostly stiff crystals without moments, the gap's dE/d ln V was on average 1.0 eV from the measured one and its dE/dP 7 meV per GPa, though a soft crystal's error per GPa can be many times that."}, "notes": ["The slopes leave out spin–orbit coupling, which can change them.", "The remaining notes are on the crystal's structure and ground state.", "The gap in r²SCAN is typically 20 to 30% too narrow, by our tests."], "caution": "Some of these results are doubtful; see the notes after them.", "structure": {"cell": {"a": 6.038, "c": 14.723}, "sites": [["Ba", "6c", 0, 0, 0.2502], ["Lu", "3a", 0, 0, 0], ["Bi", "3b", 0, 0, 0.5], ["O", "18f", 0.007, 0.4683, 0.2486]], "relaxed_in": "r²SCAN", "starting_structure": "a calculated one from the Materials Project"}, "values": {"gap_slope_with_pressure_meV_per_GPa": 47.3, "gap_slope_with_log_volume_eV": -6.26, "least_direct_gap_slope_with_log_volume_eV": null, "hydrostatic_bulk_modulus_GPa": 132}, "ground_state": {"method": "r²SCAN", "program": "dft", "energy_above_hull_meV_per_atom": 0, "band_gap_eV": 2.28, "band_gap_with_spin_orbit_eV": 2.19, "magnetic_order": "none"}, "notes_on_the_results": {"notes": ["With 2% less and more volume (steps of 0.02 in ln V), and the shape and atoms relaxed, the pressure changes by +2.76 and −2.52 GPa, which is a bulk modulus of 132 GPa. Each 1% of volume changes a by 0.32% and c by 0.37%.", "The r²SCAN gap changes by +124 meV when squeezed and by −126 meV when stretched, so dE/d ln V is −6.26 eV and dE/dP is 47.3 meV per GPa.", "The least direct gap changes by +170 meV when squeezed and by −196 meV when stretched. Those make no single slope. The squeezed side alone gives a dE/d ln V of −8.51 eV and the stretched side −9.79, and neither counts as a result.", "Its elastic constants didn't settle whether the structure is mechanically stable, and these results are for it with its symmetry kept."]}, "run_times": {"this_property": ["r²SCAN relaxation in a fixed cell, 5 runs (10 atoms, 6×6×6 k-mesh): from 7 s (1 step) to 14 s (3 steps) on 16 vCPUs (AMD EPYC), summing to 50 s.", "r²SCAN single point with band energies, 3 runs (10 atoms, 4×4×4 k-mesh, bands at 43 k-points): 11 s each on 4 vCPUs (AMD EPYC), summing to 33 s.", "Together these used 16 vCPU-minutes."]}}